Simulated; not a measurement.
{"formula": "Mo2C", "space_group": "Pbcn", "property": "surface energy and work function", "of": {"face": "(0 1 0)", "termination": "Mo2C, with Mo2C at 1.55 Å beneath it as cut"}, "method": {"name": "r²SCAN on a slab", "program": "dft", "known_error": "In our r²SCAN tests, work functions were 0.2 eV too low on average and up to 0.7 (37 faces of 16 crystals), and five elements' mean surface energies within 21% of measurement; compounds' are untested."}, "notes": ["The surface stress is rough: in our test on one face of a metal, it went from 0.8 to 1.9 N/m with the mesh and the thickness.", "The cut breaks 48.8 Mo–Mo (2.87 to 3.03 Å) and 16.3 Mo–C (2.10 Å) bonds per nm², for the two new faces together.", "The slab is bare and stoichiometric. A learned potential (PET-OMat) chose its cut and starting positions, from which r²SCAN relaxed it. A reconstruction may have been missed, and no other thickness was tried."], "structure": {"cell": {"a": 4.722, "b": 6.056, "c": 5.209}, "sites": [["Mo", "8d", 0.2455, 0.1223, 0.0794], ["C", "4c", 0, 0.3776, 0.25]], "relaxed_in": "r²SCAN", "starting_structure": "a calculated one from the Materials Project", "slab": {"atoms": 24, "thickness_A": 12.1, "surface_cell": {"a": 4.72, "b": 5.21, "gamma": 90.0}}}, "values": {"surface_energy_J_per_m2": 3.33, "work_function_eV": 4.31, "tensile_surface_stress_averaged_over_directions_N_per_m": 1.3, "outer_atoms_move_out_from_slab_middle_A": {"C": 0.05, "Mo": -0.13}}, "measured": ["Measured on Mo2C (phase not stated): work function 4.74 eV."], "ground_state": {"method": "r²SCAN", "program": "dft", "energy_above_hull_meV_per_atom": 0, "magnetic_order": "none"}, "notes_on_the_results": {"notes": ["Another cut of this face gives 3.09 J/m²."]}, "run_times": {"this_property": ["The learned potential PET-OMat, first guess at the structure, which DFT may not use (12 atoms): 12 s on 4 vCPUs (AMD EPYC).", "The learned potential PET-OMat, screening and relaxations of candidate slabs, 3 runs (at most 112 atoms): from 35 s (1 face) to 2.6 min (14 faces) on 16 vCPUs, summing to 3.9 min.", "r²SCAN relaxation in a fixed cell, 4 runs (cell with vacuum): from 58 s (24 atoms, 56 k-points, 6 steps) to 4.3 min (24 atoms, 48 k-points, 12 steps) on 16 vCPUs (AMD EPYC), summing to 11 min.", "r²SCAN single point, 7 runs: from 9 s (12 atoms, 1,452 k-points) to 2.0 min (48 atoms, 64 k-points, cell with vacuum) on 16 vCPUs (AMD EPYC), summing to 4.5 min.", "Together these used 5.3 vCPU-hours.", "These runs were for 4 cuts of its faces together."]}}